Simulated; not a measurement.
{"formula": "WTeO6", "space_group": "R-3", "property": "lattice thermal conductivity", "of": {"temperature_K": 300}, "method": {"name": "the phonons' Boltzmann equation with three-phonon, four-phonon and isotope scattering, and wave-like tunnelling between branches, on forces from r²SCAN", "program": "The DFT code, phono3py 4.13 and FourPhonon 1.3, with our own scripts for the force constants", "known_error": "In our test of r²SCAN near 300 K on 44 crystals that are bonded in three dimensions, it lay typically 13% above single crystals' measured values and 50% above polycrystals', and one in ten was off by a factor of 2."}, "notes": ["The conductivity is a mean over directions, for the perfect lattice as it is at 0 K, whether or not that survives to this temperature.", "The force constants were fitted to the forces in 170 randomly displaced supercells, with Born charges found by perturbation theory with r²SCAN.", "The strongest bonds set the cubic forces' share, which says little of a loosely held atom.", "The carriers' medians are weighted by the heat that each mode carries, and that of the free path needn't be the product of the other two. These medians follow whichever modes still carry the heat, so more scattering can raise them.", "Branches are counted from the lowest at each wavevector.", "The phonons' mesh has 1,089 wavevectors, and a listed mode's share of the heat is that of all its equivalent wavevectors together. The modes nearest Γ also stand for the longer waves that the mesh misses, so their shares, and those of the lowest frequencies, depend on the mesh.", "Tunnelling between branches is in the conductivity, and is left out of the shares of the heat and of the medians.", "The grains' walls are taken to scatter every phonon. The values by axis within one grain include tunnelling.", "The crystal is taken as perfectly ordered, and any mixing of its elements on one kind of site, as in a solid solution, would usually lower the conductivity, and greatly if their masses differ widely.", "Wavevectors q are in the reciprocal axes of the conventional cell.", "The values leave out spin–orbit coupling.", "The remaining notes are on the crystal's structure and ground state.", "The gap in r²SCAN is typically 20 to 30% too narrow, by our tests."], "values": {"conductivity_W_per_m_K": 28, "conductivity_by_axis_W_per_m_K": {"a": 25, "b": 25, "c": 34}, "isotopically_pure_conductivity_W_per_m_K": 28, "conductivity_in_100_nm_grains_W_per_m_K": 17, "conductivity_by_axis_within_one_100_nm_grain_W_per_m_K": {"a": 16, "b": 16, "c": 20}, "frequency_below_which_heat_is_carried_in_100_nm_grains_cm-1": {"50%": 108, "90%": 208}, "percent_of_heat_by_the_lowest_three_branches_in_100_nm_grains": 86, "lattice_thermal_diffusivity_mm2_per_s": 11, "isochoric_heat_capacity_MJ_per_m3_K": 2.46, "heat_carriers": {"median_free_path_nm": 45, "median_speed_km_per_s": 4.6, "median_lifetime_ps": 10, "percent_of_heat_capacity_that_carries_half_the_heat": 3.6}, "frequency_below_which_heat_is_carried_cm-1": {"50%": 94, "90%": 156}, "percent_of_heat_by_frequency_cm-1": {"0 to 50": 16, "50 to 75": 16, "75 to 100": 24, "100 to 125": 19, "125 to 150": 14, "150 to 175": 3, "175 to 200": 2, "200 to 225": 1, "225 to 250": 1, "over 250": 5}, "percent_of_heat_by_branch": {"1": 32, "2": 34, "3": 25, "4": 2, "5": 1, "6": 1, "7 to 24": 6}, "modes_that_carry_the_most_heat": [{"branch": 2, "at": "q = (1/11, 0, 0)", "equivalent_wavevectors": 6, "frequency_cm-1": 30, "speed_km_per_s": 5.0, "lifetime_ps": 100, "percent_of_heat": 3.5}, {"branch": 1, "at": "q = (1/11, 0, 0)", "equivalent_wavevectors": 6, "frequency_cm-1": 27, "speed_km_per_s": 4.9, "lifetime_ps": 82, "percent_of_heat": 2.7}, {"branch": 3, "at": "q = (0, 0, 1/3)", "equivalent_wavevectors": 2, "frequency_cm-1": 54, "speed_km_per_s": 6.2, "lifetime_ps": 92, "percent_of_heat": 2.3}, {"branch": 3, "at": "q = (1/11, 0, 0)", "equivalent_wavevectors": 6, "frequency_cm-1": 41, "speed_km_per_s": 6.8, "lifetime_ps": 36, "percent_of_heat": 2.2}, {"branch": 2, "at": "q = (0, 1/11, 1/3)", "equivalent_wavevectors": 6, "frequency_cm-1": 40, "speed_km_per_s": 4.4, "lifetime_ps": 77, "percent_of_heat": 2.1}, {"branch": 3, "at": "q = (1/11, 0, 1/3)", "equivalent_wavevectors": 6, "frequency_cm-1": 66, "speed_km_per_s": 5.8, "lifetime_ps": 28, "percent_of_heat": 1.4}, {"branch": 1, "at": "q = (0, 1/11, 1/3)", "equivalent_wavevectors": 6, "frequency_cm-1": 34, "speed_km_per_s": 3.3, "lifetime_ps": 65, "percent_of_heat": 1.0}, {"branch": 1, "at": "q = (1/11, 0, 1/3)", "equivalent_wavevectors": 6, "frequency_cm-1": 31, "speed_km_per_s": 2.8, "lifetime_ps": 86, "percent_of_heat": 1.0}], "heat_capacity_weighted_anharmonic_linewidth_percent_of_frequency": 1.2, "cubic_forces_at_classical_thermal_displacements_percent_of_harmonic": 13, "four_phonon_percent_of_heat_carrying_phonons_scattering": 3, "tunnelling_percent_of_conductivity": 1}, "structure": {"cell": {"a": 5.069, "c": 13.114}, "sites": [["W", "3a", 0, 0, 0], ["Te", "3b", 0, 0, 0.5], ["O", "18f", 0.0003, 0.3964, 0.2504]], "relaxed_in": "r²SCAN", "starting_structure": "a calculated one from the Alexandria database"}, "ground_state": {"method": "r²SCAN", "program": "dft", "energy_above_hull_meV_per_atom": 22, "magnetic_order": "none"}, "notes_on_the_results": {"notes": ["The conductivity would be 4% higher without four-phonon scattering, and 1% lower in the relaxation-time approximation.", "Our own correction for the longest sound waves, which phono3py's mesh samples poorly, gives 8% of the conductivity.", "By the fitted force constants, the lowest optical mode at Γ is 185 cm⁻¹, moving the atoms mostly perpendicular to c, with 46% of its kinetic energy on O, 30% on W and 25% on Te; and the lowest mode of the waves that double the cell, at q = (0, 1/2, 1), is 68 cm⁻¹, with 51% of its kinetic energy on W, 39% on Te and 10% on O. A mode can be low because its atoms are heavy, so these shares needn't show which atom is held most loosely.", "A separate calculation of its harmonic spectrum, by frozen waves, found no imaginary mode at its own wavevectors."]}, "run_times": {"this_property": ["Drawing of randomly displaced supercells: 2 s on 4 vCPUs (AMD EPYC).", "r²SCAN single point, 174 runs: from 7 s (24 atoms, 9 k-points) to 25 s (40 atoms, 12 k-points) on 4 vCPUs (AMD EPYC), summing to 40 min.", "r²SCAN DFPT permittivity and Born charges with their ground state (8 atoms, 162 k-points, further k-points of its own for the field's response): 13 s on 16 vCPUs (AMD EPYC).", "phono3py and FourPhonon, phonon Boltzmann transport with three-phonon scattering and randomly sampled four-phonon processes, after a fit of force constants to given forces (8 atoms, 1,089 three-phonon q-points): 3.4 min on 16 vCPUs (AMD EPYC).", "Together these used 3.6 vCPU-hours."]}}